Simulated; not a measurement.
{"formula": "C22H32MnN12O10", "space_group": "P-1", "property": "magnetic ordering temperature, exchange couplings and magnons", "method": {"name": "r²SCAN+rVV10 fit to collinear orders' energies, with a classical Monte Carlo", "program": "The DFT code and UppASD 6.0.2", "known_error": "On insulators in our tests, it came within a quarter of the measured ordering temperature for 8 of 17, and was mostly too high."}, "notes": ["These values belong to the calculated collinear order, which may well not be the real one, and another order would have others.", "The couplings are from the energies of collinear orders, with the relaxed crystal held. 12 runs were made, in cells of up to 154 atoms. The k-meshes have 8 to 12 points.", "The model leaves out anisotropy, which can hold a collinear order against a small gain.", "The Curie–Weiss temperature is much rougher than an ordering temperature, and can have the wrong sign where couplings compete.", "A coupling's neighbours are the number of such pairs that an atom of its first site has, on average.", "With the same couplings, quantum spins S would have mean-field and Curie–Weiss temperatures (S + 1)/S times as large as these classical ones.", "For Cr, Mn, Fe and Ni, r²SCAN's couplings are about 1.2 to 2.2 times too strong (judging by Alaei et al., arXiv:2504.15764). Classical spins order too low, which partly hides that in the temperature.", "The remaining notes are on the crystal's structure and ground state.", "Without a U, the gap in r²SCAN+rVV10 of a compound with moments on an open d shell can be several times too narrow.", "r²SCAN+rVV10 can choose the wrong magnetic order, or give one to a crystal that really has none."], "caution": "Some of these results are doubtful; see the notes after them.", "values": {"curie_temperature_K": null, "mean_field_temperature_K": null, "curie_weiss_temperature_K": -0.1, "model_keeps_the_order": false, "magnon_bandwidth_meV": null, "mean_spins_with_what_they_induce_μB": {"Mn": 5.0}, "chief_couplings": [{"pair": "Mn–Mn", "distance_Å": 8.41, "neighbours": 2, "J_meV": -0.01}]}, "structure": {"cell": {"a": 8.412, "b": 8.766, "c": 10.87, "alpha": 110.21, "beta": 107.62, "gamma": 102.61}, "sites": [["Mn", "1a", 0, 0, 0], ["C", "2i", 0.0697, 0.2838, 0.452], ["C", "2i", 0.1157, 0.4934, 0.8877], ["C", "2i", 0.1841, 0.1698, 0.6231], ["C", "2i", 0.2567, 0.4595, 0.9646], ["C", "2i", 0.2873, 0.637, 0.8065], ["C", "2i", 0.3327, 0.1319, 0.6923], ["C", "2i", 0.3627, 0.2635, 0.4978], ["C", "2i", 0.3325, 0.7362, 0.4488], ["C", "2i", 0.4225, 0.5163, 0.96], ["C", "2i", 0.4346, 0.6049, 0.8757], ["C", "2i", 0.486, 0.1642, 0.6675], ["O", "2i", 0.0441, 0.1501, 0.6402], ["O", "2i", 0.0739, 0.9227, 0.1728], ["O", "2i", 0.1266, 0.277, 0.1617], ["O", "2i", 0.2486, 0.0114, 0.9874], ["O", "2i", 0.3708, 0.3168, 0.4085], ["N", "2i", 0.1287, 0.5826, 0.8113], ["N", "2i", 0.2118, 0.2371, 0.5282], ["N", "2i", 0.3598, 0.0641, 0.7881], ["N", "2i", 0.3973, 0.8827, 0.2535], ["N", "2i", 0.4796, 0.9433, 0.1815], ["N", "2i", 0.5031, 0.2291, 0.5728], ["H", "2i", -0.0154, 0.4462, 0.887], ["H", "2i", 0.0206, 0.7116, 0.4948], ["H", "2i", 0.0026, 0.8131, 0.6603], ["H", "2i", 0.0107, 0.896, 0.2294], ["H", "2i", 0.0359, 0.3228, 0.1844], ["H", "2i", 0.1278, 0.4106, 0.457], ["H", "2i", 0.188, 0.9039, 0.2071], ["H", "2i", 0.211, 0.2888, 0.2524], ["H", "2i", 0.2331, 0.3881, 0.0251], ["H", "2i", 0.2675, 0.8242, 0.4266], ["H", "2i", 0.2836, 0.0281, 0.9126], ["H", "2i", 0.2973, 0.712, 0.746], ["H", "2i", 0.2423, 0.6019, 0.3758], ["H", "2i", 0.3437, 0.9905, 0.052], ["H", "2i", 0.3664, 0.7577, 0.5597], ["H", "2i", 0.4422, 0.3463, 0.134]], "relaxed_in": "r²SCAN+rVV10", "starting_structure": "a measured one from the Crystallography Open Database"}, "ground_state": {"method": "r²SCAN+rVV10", "program": "dft", "energy_above_hull_meV_per_atom": 181, "magnetic_order": "ferromagnetic", "kind_of_order_is_decided_in_this_method": false}, "notes_on_the_results": {"notes": ["They are fitted to E = −Σ J e·e over pairs of unit vectors, so a positive J favours parallel spins. There are 3 couplings, out to 10.6 Å, which take in those of longer bonds. Of the couplings, 2 are too small to tell from none, and taken as none. The fit misses the energies by 0.00 meV per spin, where those energies span 0.03 meV per spin.", "All of one atom's couplings add up to: Mn −0.03 meV.", "Cooled in UppASD, the model ends in a spiral or canted state, 0.03 meV per spin below this order. In that state the Mn–Mn pairs at 8.41 Å that are parallel in this order have a mean cosine of −1.00.", "In a classical Monte Carlo (UppASD) it is disordered even at a twenty-fifth of the 0.10 K of mean field, so no ordering temperature or magnons are given. Its couplings of over a twentieth of the strongest join the spins only into chains.", "The remaining notes are on the crystal's structure and ground state.", "Its volume ends 8% smaller than in the measured structure from which it began. The calculation leaves out thermal and zero-point expansion.", "The magnetic order is undecided, since the lowest states are too close to rank with confidence. The spins lie 8.4 Å or more apart and hardly couple, so they would be paramagnetic at all but the lowest temperatures."]}, "run_times": {"this_property": ["r²SCAN+rVV10 single point, 12 runs (154 atoms, spin-polarised): from 28 s (8 k-points) to 78 s (12 k-points) on 16 vCPUs (Intel Xeon), summing to 9.8 min.", "UppASD, classical Heisenberg Monte Carlo temperature scan with the model's ground state (1 spin and 1 coupling per cell, supercells of some thousands of spins): 11 s on 16 vCPUs (AMD EPYC).", "Together these used 2.7 vCPU-hours."]}}